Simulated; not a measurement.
{"formula": "HfTiON2", "space_group": "I4mm", "property": "refractive index and optical absorption", "method": {"name": "r²SCAN by independent particles, moved to HSE06's gap, without excitons, local fields, phonons or spin–orbit coupling", "program": "dft", "known_error": "In our tests on 54 crystals with direct gaps over 1.2 eV, it missed the refractive index measured below the gap by 3% on average, while Abbe numbers were about a quarter too high, and absorption near the edge was often only half the measured."}, "notes": ["The onsets share the error of HSE06's gap. In our tests on 25 oxides of early transition metals to which it gave 2 to 4 eV, HSE06 missed the measured gap, mostly an edge of absorption, by 0.4 eV on average, and was usually too wide.", "The remaining notes are on the crystal's structure and ground state.", "The gap in r²SCAN is typically 20 to 30% too narrow, by our tests."], "caution": "Some of these results are doubtful; see the notes after them.", "structure": {"cell": {"a": 3.882, "c": 10.405}, "sites": [["Hf", "2a", 0, 0, 0], ["Ti", "2a", 0, 0, 0.3604], ["O", "2a", 0, 0, 0.189], ["N", "4b", 0, 0.5, 0.4233]], "relaxed_in": "r²SCAN", "starting_structure": "a calculated one from the Open Quantum Materials Database"}, "values": {"refractive_index_at_long_wavelengths": 2.4, "electronic_permittivity": 5.76, "refractive_index_at_589_nm": 2.62, "refractive_index_at_589_nm_by_polarisation": {"across c": 2.8, "along c": 2.21}, "birefringence_at_long_wavelengths": 0.381, "birefringence_at_589_nm": 0.594, "abbe_number": null, "onset_of_direct_absorption_at_1_per_μm_eV": 2.54, "onset_above_band_gap_eV": 0.4, "onset_of_direct_absorption_at_10_per_μm_eV": 2.81, "direct_absorption_at_589_nm_per_μm": 0, "efficiency_of_an_ideal_solar_cell_0.5_μm_thick_by_direct_absorption_percent": 9.6}, "ground_state": {"method": "r²SCAN", "program": "dft", "energy_above_hull_meV_per_atom": 116, "magnetic_order": "none"}, "notes_on_the_results": {"notes": ["Every transition is moved up by 0.77 eV, which makes the least direct gap 2.54 eV, as in HSE06. The band gap in HSE06 is 2.14 eV, and without phonons nothing is absorbed between the two.", "The transition across r²SCAN's least direct gap, at Γ, is allowed: its Kane energy 2|p|²/m is 3.94 eV, as a mean over polarisations (5.9 across c and 0.00 along c). That is summed over the 2 transitions within about 0.03 eV of the lowest.", "Some polarisation reaches 1 per μm at 2.54 eV, and at 3.86 eV all of them do, a spread of 1.33 eV. By axis, it is first reached at 2.54 eV across c and 3.86 eV along c.", "Up to 10 eV, the mean ε₂, smoothed by 0.1 eV, has 5 peaks, of which the lowest in energy and the most prominent are 3.3 at 3.1 eV, 7.6 at 4.2 eV, 6.0 at 7.4 eV and 6.7 at 8.7 eV.", "The mean index rises by 0.4035 from 656 to 486 nm, for an Abbe number of 4.0, which doesn't count, since the crystal absorbs at or near those wavelengths.", "Sunlight (AM1.5G) offers 11.7 mA/cm² above the band gap of 2.14 eV, of which a film 500 nm thick on a mirror, with no reflection at its front, absorbs 5.7 by direct transitions. With only the radiative loss of a perfect absorber with that gap, a film's efficiency would be 9.6%. With so indirect a gap a real film also absorbs with a phonon's help, as silicon does, and could be far more efficient.", "Spin–orbit coupling, which is left out, narrows the least direct gap by 0.07 eV, and may move the onsets by as much.", "The remaining notes are on the crystal's structure and ground state.", "The crystal's relaxation began in space group Cm with 5 atoms in the primitive cell, and ended within 0.03 Å of the higher symmetry of space group I4mm."]}, "run_times": {"this_property": ["HSE06 single point with band energies (5 atoms, 243 k-points, bands at 4 k-points): 15 s on 16 vCPUs (Intel Xeon).", "r²SCAN single point with independent-particle optics (5 atoms, 200 k-points, 100-point k-mesh for the optics, 54 bands, k·p interpolation between the k-points): 23 s on 4 vCPUs (Intel Xeon).", "r²SCAN single point with independent-particle optics (5 atoms, 200 k-points, 1 k-point for the optics, 19 empty bands): 10 s on 4 vCPUs (Intel Xeon).", "Together these used 6.2 vCPU-minutes."]}}